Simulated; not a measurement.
{"series": "Knocking the modifier's own atom off bare Cu(110), along the normal (2 in the cell, or 2.8 per nm²)", "what_changes": "the modifier, and with it the site", "about": "These values are gathered from the members' own records, and the series may have further members that aren't given here. A pair of members is compared in the methods that have both. The methods disagree on it if two put it in opposite orders, each by more than any stated margin, and it's otherwise too close to tell if one is within that margin. Signs are counted likewise. A percentage is null where the mean size is within the margin. Agreement between methods doesn't show that they're right.", "quantities": [{"quantity": "the least kick that takes it off, in eV", "methods_and_checks": ["Molecular dynamics in r²SCAN in VASP, on few k-points, with each threshold found to within 3%. Where surfaces are compared, each has one site, chosen for its few bonds to the host, and beside a foreign atom if any is. It needn't be the easiest site. A group's atoms all get the same velocity, and the threshold for a recoil of just one of them could be quite different. A sample was searched again in other functionals. Three thresholds in r²SCAN were checked against electron-beam damage. A threshold's largest part is the energy to free an atom, which was checked by 24 elements' cohesive energies, without zero-point or spin–orbit terms. In r²SCAN those are a mean of 0.36 eV (6%) off, and the differences between elements 0.51 eV (25%), of which 94% have the right sign. The three thresholds meet the marks that were set beforehand, but those differences miss theirs, of 20%, so a comparison between elemental solids is rough."], "members": [{"member": "added Br: Br from atom 64, with 2 bonds to Cu", "r²SCAN": 3.78}, {"member": "added Cl: Cl from atom 64, with 2 bonds to Cu", "r²SCAN": 3.91}, {"member": "added N: N from atom 64, with 4 bonds to Cu", "r²SCAN": 5.11}, {"member": "added S: S from atom 64, with 5 bonds to Cu", "r²SCAN": 5.45}]}, {"quantity": "the frozen removal energy, in eV", "methods_and_checks": ["In VASP, on few k-points. The energy to take the kicked atoms far away with every atom frozen, theirs and the slab's, as single points on the r²SCAN structure. The slab and the free atoms are each neutral, and each the lowest that a few starting spins led to. The other methods start from r²SCAN's electronic states, and only rVV10 has long-range dispersion. Nothing relaxes, so it's more than a desorption energy. It can't be measured."], "members": [{"member": "added Br: Br from atom 64, with 2 bonds to Cu", "r²SCAN": 3.43, "r²SCAN+rVV10": 3.6, "PBEsol": 3.54, "RPBE": 2.79}, {"member": "added Cl: Cl from atom 64, with 2 bonds to Cu", "r²SCAN": 3.73, "r²SCAN+rVV10": 3.88, "PBEsol": 3.91, "RPBE": 3.18}, {"member": "added N: N from atom 64, with 4 bonds to Cu", "r²SCAN": 4.71, "r²SCAN+rVV10": 4.84, "PBEsol": 5.5, "RPBE": 4.2}, {"member": "added S: S from atom 64, with 5 bonds to Cu", "r²SCAN": 5.19, "r²SCAN+rVV10": 5.41, "PBEsol": 5.63, "RPBE": 4.41}], "agreement": {"margin": 0.1, "all methods": {"on_each_member's_sign": {"agree": 4, "disagree": 0}, "on_each_pair's_order": {"agree": 6, "disagree": 0}}, "r²SCAN+rVV10 against r²SCAN": {"on_each_member's_sign": {"agree": 4, "disagree": 0}, "on_each_pair's_order": {"agree": 6, "disagree": 0}, "mean_difference": 0.167, "mean_absolute_difference_as_percent_of_the_mean_size": 3.9, "mean_absolute_difference_in_changes_between_members_as_percent_of_their_mean_size": 4.6}, "PBEsol against r²SCAN": {"on_each_member's_sign": {"agree": 4, "disagree": 0}, "on_each_pair's_order": {"agree": 6, "disagree": 0}, "mean_difference": 0.38, "mean_absolute_difference_as_percent_of_the_mean_size": 8.9, "mean_absolute_difference_in_changes_between_members_as_percent_of_their_mean_size": 36.7}, "RPBE against r²SCAN": {"on_each_member's_sign": {"agree": 4, "disagree": 0}, "on_each_pair's_order": {"agree": 6, "disagree": 0}, "mean_difference": -0.62, "mean_absolute_difference_as_percent_of_the_mean_size": 14.5, "mean_absolute_difference_in_changes_between_members_as_percent_of_their_mean_size": 14.4}}}]}